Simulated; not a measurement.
{"formula": "CaLa5Ga6", "space_group": "Cmmm", "property": "relaxed structure and formation energy", "method": {"name": "r²SCAN", "program": "dft", "known_error": "On alloys and other crystals with few anions or none in our tests, it missed measured formation enthalpies by 0.05 eV per atom and volumes by 1.5% on average. Its competing phases and elements may have used any of our builds. Put on one zero, their energies agreed within 0.13 meV per atom in nine of ten, but about one magnetic run in fifty ended in another state."}, "notes": ["The hull is built from a list of measured and predicted phases of these elements, in the same method. Most of those were relaxed by a learned potential and then loosely by DFT, which in a few left the potential's cell as it was.", "The states at the Fermi level are averaged over about 0.1 eV.", "A label such as La1 counts that element's sites, in the structure's order.", "The formation energy is relative to fcc Ca, double hcp La and α-Ga.", "Our list of phases has no other structure of this formula, so none was compared."], "structure": {"cell": {"a": 5.29, "b": 15.918, "c": 7.535}, "sites": [["Ca", "2a", 0, 0, 0], ["La", "2d", 0, 0, 0.5], ["La", "4i", 0, 0.3387, 0], ["La", "4j", 0, 0.3292, 0.5], ["Ga", "4l", 0, 0.5, 0.2505], ["Ga", "8n", 0, 0.1634, 0.2425]], "relaxed_in": "r²SCAN", "before_relaxation": {"source": "a calculated one from the Alexandria database", "space_group": "Cmmm", "cell": {"a": 5.296, "b": 15.977, "c": 7.519}, "sites": [["Ca", "2a", 0, 0, 0], ["La", "2d", 0, 0, 0.5], ["La", "4i", 0, 0.3384, 0], ["La", "4j", 0, 0.3293, 0.5], ["Ga", "4l", 0, 0.5, 0.2512], ["Ga", "8n", 0, 0.1637, 0.2421]]}}, "values": {"formation_energy_eV_per_atom": -0.602, "energy_above_hull_meV_per_atom": 77, "cohesive_energy_eV_per_atom": 3.83, "band_gap_eV": 0.0, "states_at_fermi_level_per_eV_per_atom": 0.53, "unenhanced_sommerfeld_coefficient_mJ_per_K2_per_mol_of_atoms": 1.26, "density_g_per_cm3": 6.04, "volume_Å3_per_atom": 26.43, "magnetic_order": "none", "dimensions_of_bonding": 3, "is_polar": false, "nearest_neighbours_Å": {"Ca–Ga": 3.18, "La–Ga": 3.19}, "neighbours": {"Ca": "8 Ga (4 at 3.18 and 4 at 3.25 Å) and 6 La (4 at 3.69 and 2 at 3.77 Å)", "La1": "8 Ga at 3.24 Å, 2 Ca at 3.77 Å and 4 La at 3.79 Å", "La2": "8 Ga (2 at 3.19, 4 at 3.21 and 2 at 3.34 Å), 2 Ca at 3.69 Å and 4 La (2 at 3.77 and 2 at 3.87 Å)", "La3": "8 Ga (6 at 3.28 and 2 at 3.31 Å) and 6 La (2 at 3.65, 2 at 3.77 and 2 at 3.79 Å)", "Ga1": "6 La (2 at 3.19, 2 at 3.24 and 2 at 3.31 Å) and 2 Ca at 3.25 Å", "Ga2": "1 Ca at 3.18 Å and 7 La at 3.21 to 3.34 Å"}, "shortest_distances_of_other_pairs_Å": {"Ga–Ga": 3.65}, "lowest_mixture_of_other_formulas": [{"formula": "La2Ga3", "space_group": "Cmcm", "share_of_atoms": 0.417, "formation_energy_eV_per_atom": -0.768, "structure_is_from": "Alexandria"}, {"formula": "LaGa", "space_group": "Cmcm", "share_of_atoms": 0.333, "formation_energy_eV_per_atom": -0.69, "structure_is_from": "the Materials Project"}, {"formula": "CaLaGa", "space_group": "P6_3/mmc", "share_of_atoms": 0.25, "formation_energy_eV_per_atom": -0.516, "structure_is_from": "Alexandria"}], "energy_above_that_mixture_meV_per_atom": 77}, "notes_on_the_results": {"notes": ["DFT reaches this structure both by itself and after a learned potential has taken the relaxation's first steps. No distortion of lower symmetry was looked for, except any that an order of spins or orbitals brings, so the crystal may be unstable against one.", "No lower state came from starting with parallel or opposed spins."]}, "run_times": {"relaxation_and_ground_state": ["The learned potential PET-MAD, first guess at the structure, which DFT may not use (12 atoms): 16 s on 4 vCPUs (AMD EPYC).", "r²SCAN single point, 9 runs (12 atoms): from 15 s (120 k-points, light settings) to 51 s (120 k-points, spin-polarised, light settings) on 4 vCPUs (AMD EPYC), summing to 4.8 min.", "r²SCAN single point, 4 runs: from 12 s (12 atoms, 320 k-points) to 22 s (24 atoms, 60 k-points, spin-polarised, light settings) on 16 vCPUs (AMD EPYC), summing to 73 s.", "r²SCAN relaxation (12 atoms, 144 k-points, 7 steps): 25 s on 16 vCPUs (AMD EPYC).", "r²SCAN relaxation (12 atoms, 48 k-points, 3 steps): 19 s on 4 vCPUs (AMD EPYC).", "r²SCAN single point with band energies (12 atoms, 144 k-points, bands at 134 k-points): 22 s on 16 vCPUs (AMD EPYC).", "Together these used 53 vCPU-minutes."]}}